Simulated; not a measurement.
{"step": "a step that breaks As103–Ga104, Al154–O198, Al160–O190, Al160–O245, Al173–Cl263 and O254–H264 and forms As103–Cl263, Ga104–O193, Al160–O254, Al160–H264, O176–Al222, Al234–O245 and Al243–H264, which the search gave in place of As• + HCl → As–Cl + H", "site": "a dangling bond on As, backed by two Ga and one In", "place": "1.0 Å into the In₀.₅Ga₀.₅As from interface 1, the upper (110) face of In₀.₅Ga₀.₅As under Al₂O₃", "stack": "Al₂O₃ on In₀.₅Ga₀.₅As(110)", "model": "The clean cell has 262 atoms and is 11.8 × 12.5 Å in the plane. It repeats 18 Å of In₀.₅Ga₀.₅As and 12 Å of amorphous Al₂O₃, with no vacuum. The cell is a periodic stack of 18 Å of In₀.₅Ga₀.₅As(110), at its own r²SCAN lattice in the plane, and 12 Å of amorphous Al₂O₃, of about 3.2 g/cm³. The alloy is ordered, with In and Ga in alternate (110) planes, and Ga in the outer ones. The channel's two faces have 8 Ga–O, 4 As–Al, 2 Ga–H and 2 As–H bonds. The film has just enough oxygen to close every shell. The learned potentials NEP89 and PET-MAD melted the film and cooled it over about 110 ps, with restraints that kept the faces' chosen bonds, the layers and a small dipole, and kept it from crystallising. It was chosen from several such quenches for a clean gap and a weak field in the channel, in r²SCAN. r²SCAN made and undid 12 defects in it, to let it settle, and relaxed its atoms and its period. A real interface has many local structures, and this is only one model. Its faces' As was allowed to bond to the film's metal but not to O, which sets a large dipole. Six As and two Ga atoms there are threefold. In HSE06 the film's bands, and probably its defects' levels with them, lie 1.5 eV lower against the channel than on a cation-terminated (001) face, and the barrier for electrons is 1.2 eV in place of 2.8. Measured barriers are nearer the latter.", "method": "Plane-wave PAW DFT in our DFT code, with waves that fade out about a cutoff of 510 eV and end at 561, the one k-point (¼, ¼, ¼) and 0.01 eV of Gaussian smearing. A model of springs sketched routes for this step, with its possible partners and the sides from which they meet. PET-MAD and another learned potential followed those, and proposed 6 routes. The meta-GGA r²SCAN took a single point at each one's top, and relaxed the ends of each, with all atoms free in a fixed lattice. It ran a climbing-image nudged elastic band of five inner images on 1 of them. The screened hybrid HSE06 then relaxed that route's ends and band again. The values in the double range-separated hybrid HISS and the long-range corrected hybrid LC-ωPBE are single points on HSE06's structures. The values in r²SCAN+rVV10 and the GGA RPBE are single points on r²SCAN's structures. The periodic images of each stage's fitted dipole are removed by this study's own model of layered dielectrics. Every functional's start, top and end were solved with a search for lower electronic states. This is one step at one site of one model, and another mechanism can be lower. The energies have no vibrations, tunnelling or temperature.", "known_errors": "Against 10 measured activation energies of H₂'s reaction with dangling bonds and of the H's loss, with zero-point terms, HSE06 was 0.35 eV off on average (16% of their size). That missed our marks, but beat predicting no change between like cases. The others' mean misses were: HISS 0.36 eV (17%), r²SCAN 0.39 eV (18%). At the Si and Ge of a channel, its barriers counted from H₂ in the gas were on average 0.33 eV too low (21%), and its energies to free an H atom 0.48 eV too high (18%). Some of the measured barriers count from H₂ dissolved in the oxide, which could move that first error by 0.1 eV (6%) either way. Those are all in Si, SiGe, SiC or SiO₂, and no other material's, passivant's or step's energy was checked. In 162 cases drawn at random, a wider search from another seed found a top over 0.1 eV lower in r²SCAN for 11, by up to 1.05 eV (65% of its barrier). In 124 cases, VASP's r²SCAN barrier on the same structures differed by 0.01 eV on average (0.9%). A site alone was relaxed once from the clean stack's structure, with no search for lower forms. ", "notes": ["The path was begun for the named step, so a more direct one between these ends can be much lower.", "In HSE06 and r²SCAN the step between the relaxed ends differs from its name, as Cl263–H264 is parted at both ends.", "In HSE06 and r²SCAN the H that is given off ends bonded to Al160 and Al243, and not as a free atom.", "In HSE06 and r²SCAN an atom over 5 Å away moves by over 0.4 Å between the ends, so the energies may include a change in the stack itself.", "In r²SCAN another route's start, with the reactants placed otherwise, lies 0.44 eV under this one's, so the barrier from there is that much higher.", "The two paths differ in whether O190–Al247 changes, so some of the functionals' spread may come from that.", "In HSE06, HISS, LC-ωPBE, r²SCAN, r²SCAN+rVV10 and RPBE the end has spin or a change of bonds elsewhere in the stack. Its energy then depends on this thin cell, so no barrier or reaction energy uses it."], "conventions": "The reaction energy is the end's less the start's. Each is this route's own local minimum, with the reactants or the products side by side, and their lowest form can lie well under it. Atoms keep their numbers in the clean stack, but for added ones and the site's own H, which follow those, and z runs across the layers. Each near atom is given in one periodic image, so a bond may cross the cell's edge. An IAO charge is an atom's charge in our DFT code's intrinsic atomic orbitals.", "bonds_in_HSE06": {"broken": ["As103–Ga104", "Al154–O198", "Al160–O190", "Al160–O245", "Al173–Cl263", "O254–H264"], "formed": ["As103–Cl263", "Ga104–O193", "Al160–O254", "Al160–H264", "O176–Al222", "Al234–O245", "Al243–H264"]}, "barrier_eV": {"HSE06": 2.42, "HISS": 2.81, "LC-ωPBE": 3.31, "r²SCAN": 2.12, "r²SCAN+rVV10": 2.1, "RPBE": 1.76}, "eV over the neutral dangling bond alone and HCl in the gas": {"start": {"HSE06": -0.51, "HISS": -0.78, "LC-ωPBE": -1.05, "r²SCAN": 0.22, "r²SCAN+rVV10": -0.09, "RPBE": 1.52}, "top": {"HSE06": 1.91, "HISS": 2.03, "LC-ωPBE": 2.27, "r²SCAN": 2.34, "r²SCAN+rVV10": 2.01, "RPBE": 3.28}}, "agreement_of_the_functionals": {"spread_of_the_barrier": "1.55 eV, or 64% of HSE06's barrier"}, "paths": {"HSE06": {"distance_along_it_angstrom": [0.0, 1.67, 3.42, 5.0, 6.28, 7.97, 9.71], "uncorrected_energy_eV": [0.0, 0.57, 1.72, 2.43, 1.32, 1.23, 0.74], "lengths_angstrom": {"As103–Ga104": [2.57, 2.58, 2.67, 3.03, 3.2, 3.2, 3.0], "As103–Cl263": [3.37, 3.28, 3.12, 2.49, 2.28, 2.29, 2.3], "Ga104–O193": [2.86, 2.76, 2.44, 2.04, 1.97, 1.98, 1.99], "Al154–O198": [2.12, 2.6, 2.92, 2.86, 2.81, 2.9, 3.13], "Al160–O190": [1.93, 2.1, 2.78, 2.92, 2.93, 3.05, 3.19], "Al160–O245": [1.87, 1.96, 3.17, 3.32, 3.32, 3.37, 3.46], "Al160–O254": [3.66, 3.3, 2.0, 1.84, 1.83, 1.91], "Al160–H264": [2.92, 3.07, 3.01, 2.97, 2.41, 1.72], "Al173–Cl263": [2.53, 2.83, 3.12, 3.78, 4.14, 4.39, 4.11], "O176–Al222": [3.29, 3.1, 2.78, 2.92, 2.93, 2.86, 2.0], "Al234–O245": [3.17, 2.89, 2.24, 2.17, 2.11, 2.12, 2.02], "Al243–H264": [3.05, 3.01, 3.13, 3.24, 3.33, 1.94, 1.72], "O254–H264": [0.96, 0.97, 1.05, 2.3, 2.22, 2.37, 2.37], "Cl263–H264": [2.84, 2.17, 1.77, 1.59, 2.55, 2.68, 2.73]}}, "r²SCAN": {"distance_along_it_angstrom": [0.0, 1.72, 3.32, 4.91, 6.4, 8.27, 10.07], "uncorrected_energy_eV": [0.0, 0.82, 1.61, 2.13, 1.2, 1.14, 0.65], "lengths_angstrom": {"As103–Ga104": [2.57, 2.58, 2.63, 3.06, 3.25, 3.25, 3.0], "As103–Cl263": [3.35, 3.28, 3.13, 2.55, 2.3, 2.32], "Ga104–O193": [2.87, 2.76, 2.5, 2.04, 1.96, 1.97, 1.99], "Al154–O198": [2.12, 2.62, 2.88, 2.81, 2.76, 2.89, 3.11], "Al160–O190": [1.91, 2.08, 2.77, 2.94, 2.94, 3.06, 3.2], "Al160–O245": [1.88, 2.23, 3.17, 3.33, 3.33, 3.37, 3.47], "Al160–O254": [3.64, 3.1, 2.0, 1.83, 1.83, 1.91], "Al160–H264": [2.9, 2.97, 2.94, 3.0, 2.39, 1.72], "Al173–Cl263": [2.54, 2.8, 3.12, 3.57, 4.11, 4.4, 4.08], "O176–Al222": [3.3, 3.06, 2.79, 2.89, 2.94, 2.84, 2.0], "O190–Al247": [2.35, 2.13, 1.92, 1.92, 1.93, 1.89, 1.81], "Al234–O245": [3.16, 2.79, 2.22, 2.14, 2.11, 2.12, 2.02], "Al243–H264": [3.03, 3.01, 3.13, 3.49, 3.38, 1.88, 1.72], "O254–H264": [0.97, 0.97, 1.05, 2.29, 2.23, 2.38, 2.37], "Cl263–H264": [2.83, 2.24, 1.79, 1.57, 2.56, 2.69, 2.72]}}}, "hydrogen's_vibrations_in_r²SCAN": {"moving_atoms_with_all_others_held": ["H264"], "harmonic_modes_per_cm": {"start": [373, 990, 3611], "top": [509, 758, 983], "end": [1023, 1435, 1606]}, "note": "The top's unstable mode needs atoms that are held here, so it isn't among these, and the top's zero-point term keeps a mode too many.", "zero_point_energy_to_add_eV": {"barrier": {"H": -0.169, "D": -0.119}, "reverse_barrier": {"H": -0.112, "D": -0.08}, "reaction_energy": {"H": -0.056, "D": -0.04}}}, "rates": {"about": "Estimates as (kT/h) exp(−barrier/kT), with any zero-point term above, and with no entropy or tunnelling. They are for atoms that already lie as at that end, so the supply of a reactant isn't in them. A barrier under 0.15 eV has none, nor has a path with no top between its ends, or an end that is held or that lies over a dip. The isotope ratio is from the harmonic partition functions of the modes above. An error of 0.1 eV is a factor of 18 at 125 °C, and of 6 at 400 °C.", "forward at 125 °C": {"log10_per_second": {"HSE06": -15.6, "HISS": -20.5, "LC-ωPBE": -26.8, "r²SCAN": -11.8, "r²SCAN+rVV10": -11.5, "RPBE": -7.2}, "spread_in_decades": 19.6, "rate_over_that_with_D_for_every_moving_H": 4.0}, "forward at 400 °C": {"log10_per_second": {"HSE06": -3.7, "HISS": -6.6, "LC-ωPBE": -10.4, "r²SCAN": -1.5, "r²SCAN+rVV10": -1.3, "RPBE": 1.2}, "spread_in_decades": 11.6, "rate_over_that_with_D_for_every_moving_H": 2.1}}, "electrons_in_HSE06": {"gap of In₀.₅Ga₀.₅As, eV": 0.52, "start": {"iao_charges": {"Cl263": -0.19, "H264": 0.41, "As103": -0.08}, "hirshfeld_spins": {"As103": 0.66}, "localised orbitals over the valence edge of In₀.₅Ga₀.₅As": [{"eV": 0.75, "spin": "down", "filling": 0.0, "largest_shares": {"As103": 0.54}}]}, "top": {"iao_charges": {"Cl263": 0.04, "H264": -0.07, "As103": -0.09}, "hirshfeld_spins": {"As103": 0.33, "As93": 0.11, "H264": 0.09, "Cl263": 0.07}, "localised orbitals over the valence edge of In₀.₅Ga₀.₅As": [{"eV": 0.2, "spin": "down", "filling": 0.0, "largest_shares": {"As103": 0.29, "H264": 0.1, "As93": 0.1, "Cl263": 0.07}}]}, "end": {"iao_charges": {"H264": -0.26, "As103": 0.04}, "hirshfeld_spins": {"As105": 0.68}}}, "ends_in_HSE06": {"start": [{"atom": "Cl263", "bonds_angstrom": {"Al250": 2.249, "Al173": 2.533}, "bond_angles_degrees": [97.4]}, {"atom": "H264", "bonds_angstrom": {"O254": 0.963}}, {"atom": "As103", "bonds_angstrom": {"Ga107": 2.435, "Ga104": 2.571, "In91": 2.611}, "bond_angles_degrees": [108.7, 114.5, 121.8]}], "end": [{"atom": "Cl263", "bonds_angstrom": {"As103": 2.3, "Al250": 2.375}, "bond_angles_degrees": [127.4]}, {"atom": "H264", "bonds_angstrom": {"Al160": 1.724, "Al243": 1.724}, "bond_angles_degrees": [102.8]}, {"atom": "As103", "bonds_angstrom": {"Cl263": 2.3, "Ga107": 2.464, "In91": 2.646}, "bond_angles_degrees": [103.2, 110.4, 111.8]}]}, "near_atoms_in_HSE06_angstrom": {"start": {"H264": [0.68, 1.04, 1.96], "Cl263": [0.32, -0.11, -0.6], "Al250": [-1.54, 0.94, 0.09], "O254": [0.23, 0.23, 2.24], "Al173": [0.81, -1.36, 1.54], "O246": [-2.35, -0.69, 0.36], "O199": [-0.18, -2.54, 0.75], "O211": [2.52, 0.14], "O176": [3.13, 0.68, -0.22], "Al160": [3.44, 1.67, 1.24], "Al243": [1.06, 3.02, -0.32], "O138": [2.51, -1.52, 1.14], "Al147": [3.02, -1.15, -0.73], "O185": [1.0, -1.31], "O113": [2.63, -0.36, -2.41], "Al201": [-0.86, 3.73], "O115": [1.9, 2.55, -1.85], "O260": [2.12, 2.99, 1.19], "O193": [2.28, -2.58, -1.35], "Al234": [3.11, 1.26, -1.93], "Ga104": [1.27, -1.09, -3.56], "As103": [-0.26, 0.97, -3.74], "O224": [3.29, 1.6, 3.11], "O198": [1.76, 4.29], "Ga107": [0.89, 3.11, -3.6], "O130": [0.51, 0.09, 4.85], "Al154": [-3.39, 2.1, 3.08], "O190": [4.85, 0.45, 1.72], "O245": [4.72, 2.72, 0.37], "In91": [-2.12, 1.15, -5.56], "Al222": [-5.82, 1.0]}, "top, those over 0.1 Å from the start": {"H264": [0.0, 0.0, 0.0], "Cl263": [-0.06, 0.24, -1.57], "Al250": [-1.75, 1.02, -0.11], "O254": [0.68, 0.24, 2.18], "Al173": [0.86, -1.48, 1.68], "O246": [-2.34, -0.67, 0.07], "O199": [-2.43], "O211": [-0.79, 2.56, 0.02], "O176": [2.81, 0.68, 0.19], "Al160": [2.11, 1.29, 1.71], "Al243": [0.88, 3.1, -0.3], "O138": [2.52, -1.73, 1.13], "Al147": [3.08, -1.08, -0.55], "O185": [-3.04, 1.11, -1.37], "O113": [2.85, -0.13, -2.1], "Al201": [-0.55, 0.38, 3.6], "O115": [1.89, 2.64, -1.71], "O260": [1.73, 3.01, 1.32], "O193": [2.42, -2.44, -1.54], "Al234": [3.25, 1.53, -1.44], "Ga104": [1.76, -1.4, -3.17], "As103": [0.0, 0.93, -3.96], "O224": [3.04, 1.49, 3.18], "O198": [-1.25, 1.81, 4.16], "O130": [0.67, 0.0, 4.85], "Al154": [-3.74, 2.1, 2.79], "O190": [4.85, 0.29, 1.97], "O245": [4.45, 2.76, -0.13], "Al222": [-6.41, 0.95]}, "end, those over 0.1 Å from the start": {"H264": [1.09, 1.33, 0.09], "Cl263": [-0.44, 0.16, -1.85], "Al250": [-1.88, 1.12, -0.23], "O254": [0.63, 0.21, 2.13], "Al173": [0.88, -1.48], "O246": [-0.6, 0.02], "O199": [-0.08, -2.37, 0.55], "O211": [-0.95, 2.65, -0.09], "O176": [3.39, 0.85, 0.29], "Al160": [2.02, 1.38, 1.54], "Al243": [0.85, 3.0, -0.27], "O138": [2.55, -1.64, 1.12], "Al147": [3.21, -1.0, -0.52], "O185": [-3.24, 1.17, -1.38], "O113": [2.77, 0.02, -1.94], "Al201": [-0.52, 0.37, 3.58], "O115": [1.95, 2.74, -1.76], "O260": [1.74, 3.18, 1.35], "O193": [2.52, -2.35, -1.6], "Al234": [3.38, 1.71, -1.42], "Ga104": [1.92, -1.23, -3.14], "As103": [0.05, 0.98, -3.94], "O224": [2.97, 1.49, 3.09], "O198": [-1.14, 1.84, 4.12], "Ga107": [1.05, 3.18, -3.47], "O130": [0.68, -0.02, 4.84], "Al154": [-3.91, 2.09], "O190": [4.93, 0.2, 2.12], "O245": [4.5, 2.94, -0.29], "In91": [-2.12, 1.25, -5.43], "Al222": [-6.72, 1.62, 0.91]}}, "other_routes_in_r²SCAN": ["Its start relaxed to the end's bonds, or most of the way.", "Its end relaxed to quite another structure.", "Its start relaxed to the end's bonds, or most of the way."], "run_times": ["r²SCAN relaxation in our DFT code (262 atoms): 150 s on 16 vCPUs (AMD EPYC).", "r²SCAN single point with a search for lower states in our DFT code, 2 runs (261 to 262 atoms): 126 to 461 s each on 32 vCPUs (AMD EPYC, Intel Xeon).", "sketches of the reaction's routes from a model of springs: 5 s on 2 vCPUs (Intel Xeon).", "searches for saddles and their ends with a learned potential, and not DFT (263 atoms): 109 s on one shared H100.", "r²SCAN single point in our DFT code, 6 runs (263 atoms): 87 to 278 s each on 32 vCPUs (AMD EPYC, Intel Xeon).", "r²SCAN relaxation of a reaction's end in our DFT code, 15 runs (261 to 263 atoms): 304 to 1,072 s each on 32 vCPUs (AMD EPYC, AMD EPYC 9755, Intel Xeon).", "search of the reaction's routes with the learned potential PET-MAD (263 atoms): 1,025 s on 16 vCPUs (AMD EPYC).", "r²SCAN elastic band in our DFT code (263 atoms): 10,320 s on 32 vCPUs (Intel Xeon).", "r²SCAN single point with a search for lower states in our DFT code, 4 runs (262 to 263 atoms): 16 to 24 s each on one H100.", "r²SCAN relaxation of a reaction's end in our DFT code (262 atoms): 25 s on one H100.", "HSE06 relaxation in our DFT code (262 atoms): 30 s on one H200.", "HSE06 single point with a search for lower states in our DFT code (262 atoms): 59 s on one H200.", "HSE06 relaxation of a reaction's end in our DFT code, 3 runs (262 to 263 atoms): 29 to 41 s each on one H100.", "HSE06 elastic band in our DFT code (263 atoms): 707 s on one H100.", "HSE06 single point with a search for lower states in our DFT code, 5 runs (261 to 263 atoms): 55 to 71 s each on one H100.", "HSE06 relaxation of a reaction's end in our DFT code (261 atoms): 3,355 s on 32 vCPUs (AMD EPYC 9755).", "HISS single point with a search for lower states in our DFT code, 6 runs (261 to 263 atoms): 74 to 114 s each on one H100.", "RPBE single point with a search for lower states in our DFT code, 4 runs (262 to 263 atoms): 14 to 19 s each on one H100.", "RPBE single point with a search for lower states in our DFT code, 2 runs (261 to 262 atoms): 272 to 350 s each on 32 vCPUs (Intel Xeon).", "r²SCAN+rVV10 single point with a search for lower states in our DFT code, 4 runs (262 to 263 atoms): 15 to 24 s each on one H100.", "r²SCAN+rVV10 single point with a search for lower states in our DFT code, 2 runs (261 to 262 atoms): 356 to 371 s each on 32 vCPUs (AMD EPYC 9755, Intel Xeon).", "LC-ωPBE single point with a search for lower states in our DFT code, 6 runs (261 to 263 atoms): 123 to 268 s each on one H100.", "r²SCAN displacements of hydrogen in our DFT code, 3 runs (263 atoms): 330 to 674 s each on 32 vCPUs (AMD EPYC, Intel Xeon)."]}